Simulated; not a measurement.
{"formula": "CaYRh2Zn", "space_group": "Imm2", "property": "relaxed structure and formation energy", "method": {"name": "r²SCAN", "program": "dft", "known_error": "On alloys and other crystals with few anions or none in our tests, it missed measured formation enthalpies by 0.05 eV per atom and volumes by 1.5% on average."}, "notes": ["A learned potential took the relaxation's first steps, and DFT finished it. No distortion of lower symmetry was looked for, except any that an order of spins or orbitals brings, so the crystal may be unstable against one.", "The hull is built from a list of measured and predicted phases of these elements, in the same method. Most of those were relaxed by a learned potential and then loosely by DFT, which in a few left the potential's cell as it was.", "In our tests the cohesive energies of 22 transition metals missed by 0.4 eV per atom on average, and a compound carries its elements' errors in proportion.", "The states at the Fermi level are averaged over about 0.1 eV.", "Our list of phases has no other structure of this formula, so none was compared."], "values": {"formation_energy_eV_per_atom": -0.656, "energy_above_hull_meV_per_atom": 0, "cohesive_energy_eV_per_atom": 4.37, "band_gap_eV": 0.0, "states_at_fermi_level_per_eV_per_atom": 0.44, "unenhanced_sommerfeld_coefficient_mJ_per_K2_per_mol_of_atoms": 1.03, "density_g_per_cm3": 6.71, "volume_Å3_per_atom": 19.81, "magnetic_order": "none", "dimensions_of_bonding": 3, "is_polar": true, "nearest_neighbours_Å": {"Rh–Zn": 2.55, "Ca–Rh": 2.9, "Y–Rh": 2.95}, "neighbours": {"Ca": "6 Rh (2 at 2.90 and 4 at 3.00 Å), 4 Zn (2 at 3.18 and 2 at 3.38 Å) and 5 Y (1 at 3.38 and 4 at 3.64 Å)", "Y": "6 Rh (2 at 2.95 and 4 at 2.96 Å), 4 Zn (2 at 3.25 and 2 at 3.34 Å) and 5 Ca (1 at 3.38 and 4 at 3.64 Å)", "Rh": "2 Zn at 2.55 Å, 2 Rh at 2.73 and 3.08 Å, 3 Ca (1 at 2.90 and 2 at 3.00 Å) and 3 Y (1 at 2.95 and 2 at 2.96 Å)", "Zn": "4 Rh at 2.55 Å, 4 Ca (2 at 3.18 and 2 at 3.38 Å) and 4 Y (2 at 3.25 and 2 at 3.34 Å) [distorted icosahedron]"}, "lowest_mixture_of_other_formulas": [{"formula": "CaRhZn", "space_group": "Imma", "share_of_atoms": 0.6, "formation_energy_eV_per_atom": -0.511, "structure_is_from": "Alexandria"}, {"formula": "YRh", "space_group": "Pm-3m", "share_of_atoms": 0.4, "formation_energy_eV_per_atom": -0.874, "structure_is_from": "the Materials Project"}], "energy_above_that_mixture_meV_per_atom": 0}, "structure": {"cell": {"a": 4.079, "b": 5.812, "c": 8.358}, "sites": [["Ca", "2a", 0, 0, 0], ["Y", "2a", 0, 0, 0.4049], ["Rh", "4d", 0, 0.2648, 0.7062], ["Zn", "2b", 0, 0.5, 0.2073]], "relaxed_in": "r²SCAN", "before_relaxation": {"source": "a calculated one from the Open Quantum Materials Database", "space_group": "Imm2", "cell": {"a": 4.125, "b": 5.841, "c": 8.404}, "sites": [["Ca", "2a", 0, 0, 0], ["Y", "2a", 0, 0, 0.4066], ["Rh", "4d", 0, 0.2668, 0.7058], ["Zn", "2b", 0, 0.5, 0.2066]]}}, "notes_on_the_results": {"notes": ["The formation energy is relative to fcc Ca, hcp Y (ferromagnetic in r²SCAN, unlike the real metal; the moments lower it by about 40 meV per atom), fcc Rh and hcp Zn.", "No lower state came from starting with parallel spins."]}, "run_times": {"relaxation_and_ground_state": ["The learned potential PET-MAD, first guess at the structure, which DFT may not use (5 atoms): 11 s on 4 vCPUs (AMD EPYC).", "r²SCAN single point, 5 runs (5 atoms): from 10 s (360 k-points, light settings) to 54 s (360 k-points, spin-polarised, light settings) on 4 vCPUs, summing to 2.2 min.", "r²SCAN relaxation (5 atoms, 576 k-points, 5 steps): 32 s on 16 vCPUs (Intel Xeon).", "r²SCAN single point with band energies (5 atoms, 576 k-points, bands at 331 k-points): 29 s on 4 vCPUs (AMD EPYC).", "Together these used 20 vCPU-minutes."]}}